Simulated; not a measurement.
{"formula": "Ba2GaGeN", "space_group": "P2_1/m", "property": "lattice thermal conductivity", "of": {"temperature_K": 600}, "method": {"name": "the phonons' Boltzmann equation with three-phonon, four-phonon and isotope scattering but none by electrons, and wave-like tunnelling between branches, on forces from r²SCAN+rVV10", "program": "The DFT code, phono3py 4.13 and FourPhonon 1.3, with our own scripts for the force constants", "known_error": "In our test of r²SCAN near 300 K on 7 crystals with such strongly damped phonons, it was typically a factor of 1.4 from the measured value, and mostly too low. None of those was a metal or a magnet, or held hydrogen."}, "notes": ["The conductivity is a mean over directions, for the perfect lattice as it is at 0 K, whether or not that survives to this temperature.", "The force constants were fitted to the forces in 142 randomly displaced supercells, without the long-range forces of Born charges, for which the crystal's gap in r²SCAN+rVV10 is too narrow.", "The strongest bonds set the cubic forces' share, which says little of a loosely held atom.", "The carriers' medians are weighted by the heat that each mode carries, and that of the free path needn't be the product of the other two. These medians follow whichever modes still carry the heat, so more scattering can raise them.", "Branches are counted from the lowest at each wavevector.", "The phonons' mesh has 945 wavevectors, and a listed mode's share of the heat is that of all its equivalent wavevectors together. The modes nearest Γ also stand for the longer waves that the mesh misses, so their shares, and those of the lowest frequencies, depend on the mesh.", "Tunnelling between branches is in the conductivity, and is left out of the shares of the heat and of the medians.", "The grains' walls are taken to scatter every phonon. The values by axis within one grain have the bulk crystal's tunnelling.", "As calculated, the crystal has no gap, or one of under 0.1 eV. Heat that electrons carry, which is most of a good metal's, is left out, and so is their scattering of phonons.", "An element's sites are numbered in the order in which the structure lists them.", "The heat capacity and the diffusivity too are the vibrations' alone.", "Wavevectors q are in the reciprocal axes of the conventional cell."], "caution": "Some of these results are doubtful; see the notes after them.", "structure": {"cell": {"a": 7.246, "b": 4.184, "c": 9.265, "beta": 108.86}, "sites": [["Ba", "2e", 0.1887, 0.25, 0.3819], ["Ba", "2e", 0.2033, 0.25, 0.9609], ["Ga", "2e", 0.5398, 0.25, 0.754], ["Ge", "2e", 0.6575, 0.25, 0.297], ["N", "2e", 0.8146, 0.25, 0.8281]], "relaxed_in": "r²SCAN+rVV10", "starting_structure": "a measured one from the Crystallography Open Database"}, "values": {"conductivity_W_per_m_K": 1.4, "conductivity_by_axis_W_per_m_K": {"a": 1.2, "b": 1.9, "c": 1.0}, "principal_conductivities_W_per_m_K": [0.97, 1.3, 1.9], "isotopically_pure_conductivity_W_per_m_K": 1.4, "conductivity_in_100_nm_grains_W_per_m_K": 1.1, "conductivity_by_axis_within_one_100_nm_grain_W_per_m_K": {"a": 0.86, "b": 1.6, "c": 0.76}, "frequency_below_which_heat_is_carried_in_100_nm_grains_cm-1": {"50%": 46, "90%": 102}, "percent_of_heat_by_the_lowest_three_branches_in_100_nm_grains": 68, "lattice_thermal_diffusivity_mm2_per_s": 0.91, "isochoric_heat_capacity_MJ_per_m3_K": 1.53, "heat_carriers": {"median_free_path_nm": 17, "median_speed_km_per_s": 2.0, "median_lifetime_ps": 7.6, "percent_of_heat_capacity_that_carries_half_the_heat": 1.0}, "frequency_below_which_heat_is_carried_cm-1": {"50%": 39, "90%": 87}, "percent_of_heat_by_frequency_cm-1": {"0 to 20": 19, "20 to 40": 34, "40 to 60": 23, "60 to 80": 12, "80 to 100": 4, "100 to 120": 3, "120 to 140": 1, "over 140": 4}, "percent_of_heat_by_branch": {"1": 23, "2": 27, "3": 24, "4": 6, "5": 4, "6": 1, "7 to 30": 14}, "modes_that_carry_the_most_heat": [{"branch": 3, "at": "q = (0, 0, 1/7)", "equivalent_wavevectors": 2, "frequency_cm-1": 20, "speed_km_per_s": 3.8, "lifetime_ps": 35, "percent_of_heat": 2.4}, {"branch": 3, "at": "q = (0, 1/15, 0)", "equivalent_wavevectors": 2, "frequency_cm-1": 23, "speed_km_per_s": 4.2, "lifetime_ps": 27, "percent_of_heat": 2.4}, {"branch": 3, "at": "q = (1/9, 1/15, 0)", "equivalent_wavevectors": 4, "frequency_cm-1": 29, "speed_km_per_s": 3.7, "lifetime_ps": 19, "percent_of_heat": 2.1}, {"branch": 3, "at": "q = (1/9, 0, 0)", "equivalent_wavevectors": 2, "frequency_cm-1": 22, "speed_km_per_s": 3.9, "lifetime_ps": 29, "percent_of_heat": 2.1}, {"branch": 2, "at": "q = (0, 1/15, 1/7)", "equivalent_wavevectors": 4, "frequency_cm-1": 18, "speed_km_per_s": 2.4, "lifetime_ps": 42, "percent_of_heat": 2.0}, {"branch": 2, "at": "q = (1/9, 0, 0)", "equivalent_wavevectors": 2, "frequency_cm-1": 12, "speed_km_per_s": 2.2, "lifetime_ps": 72, "percent_of_heat": 1.7}, {"branch": 3, "at": "q = (1/9, 0, −1/7)", "equivalent_wavevectors": 2, "frequency_cm-1": 23, "speed_km_per_s": 3.7, "lifetime_ps": 25, "percent_of_heat": 1.7}, {"branch": 1, "at": "q = (0, 0, 1/7)", "equivalent_wavevectors": 2, "frequency_cm-1": 11, "speed_km_per_s": 2.3, "lifetime_ps": 65, "percent_of_heat": 1.6}], "heat_capacity_weighted_anharmonic_linewidth_percent_of_frequency": 5.1, "cubic_forces_at_classical_thermal_displacements_percent_of_harmonic": 29, "four_phonon_percent_of_heat_carrying_phonons_scattering": 13, "tunnelling_percent_of_conductivity": 10}, "ground_state": {"method": "r²SCAN+rVV10", "program": "dft", "energy_above_hull_meV_per_atom": 0, "magnetic_order": "none"}, "notes_on_the_results": {"notes": ["The direction of the lowest principal value lies 21° from c.", "The conductivity would be 17% higher without four-phonon scattering, and 1% lower in the relaxation-time approximation.", "Our own correction for the longest sound waves, which phono3py's mesh samples poorly, gives 11% of the conductivity.", "Tunnelling isn't calculated again for the mean values without four-phonon scattering, with one isotope of each element and in grains, but is held at 0.14 W/(m K).", "By the fitted force constants, the lowest optical mode at Γ is 58 cm⁻¹, with 61% of its kinetic energy on Ba (48% on Ba1 and 14% on Ba2), 24% on Ga and 13% on Ge; and the lowest mode of the waves that double the cell, at q = (0, 0, 1/2), is 34 cm⁻¹, moving the atoms mostly along a, with 62% of its kinetic energy on Ba (45% on Ba2 and 18% on Ba1), 18% on Ga and 16% on Ge. Under 40 cm⁻¹ the fit can be off by tens of cm⁻¹, and can hide a weak instability.", "At 600 K its phonons are strongly damped. Heat then also shifts their frequencies, which is left out, and can change the value by a third or more.", "A separate calculation of its harmonic spectrum, by frozen waves, found no imaginary mode at its own wavevectors.", "The remaining notes are on the crystal's structure and ground state.", "In r²SCAN+rVV10, a gap as narrow as this crystal's is often half the real one, or less."]}, "run_times": {"this_property": ["Drawing of randomly displaced supercells: 1 s on 4 vCPUs (Intel Xeon).", "r²SCAN+rVV10 single point, 146 runs: from 15 s (30 atoms, 3×3×3 k-mesh) to 78 s (50 atoms, 40 k-points) on 16 vCPUs (AMD EPYC), summing to 70 min.", "phono3py and FourPhonon, phonon Boltzmann transport with three-phonon scattering and randomly sampled four-phonon processes, after a fit of force constants to given forces (10 atoms, 945 three-phonon q-points): 6.7 min on 16 vCPUs (AMD EPYC).", "Together these used 21 vCPU-hours."]}}